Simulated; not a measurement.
{"formula": "CaMg2MoN4", "space_group": "Pmn2_1", "property": "elastic stiffness", "method": {"name": "r²SCAN, from the stresses under strains of about 1% with the atoms relaxed, at 0 K", "program": "dft", "known_error": "In our tests of r²SCAN on semiconductors and insulators without moments, the bulk modulus was typically 6% from the measured one (167 crystals), and the shear modulus 4%, mostly too high (57)."}, "notes": ["The constants are the independent ones, in Voigt's notation, with x along a and y in the plane of a and b.", "The first three moduli are a polycrystal's, as Hill's means of Reuss's and Voigt's bounds, and they give the sound speeds and the Debye temperature. The hydrostatic bulk modulus is a single crystal's, in the limit of zero pressure. The minimum conductivity is Cahill's estimate of what vibrations alone would carry in the same solid fully disordered, at high temperature, and isn't the crystal's.", "An elastically stable crystal can still have unstable vibrations.", "The remaining notes are on the crystal's structure and ground state.", "The gap in r²SCAN is typically 20 to 30% too narrow, by our tests."], "values": {"bulk_modulus_GPa": 115, "shear_modulus_GPa": 48.5, "young_modulus_GPa": 128, "poisson_ratio": 0.31, "elastically_stable": true, "elastic_constants_GPa": {"C11": 197, "C12": 115, "C13": 95.3, "C22": 160, "C23": 72.4, "C33": 143, "C44": 49.7, "C55": 70.0, "C66": 61.9}, "density_g_per_cm3": 3.58, "hydrostatic_bulk_modulus_GPa": 111, "bulk_modulus_bounds_GPa": [111, 118], "shear_modulus_bounds_GPa": [46.1, 50.8], "universal_anisotropy_index": 0.57, "bulk_over_shear_modulus": 2.36, "young_moduli_along_x_y_z_GPa": [97.5, 90.7, 94.1], "linear_compressibilities_along_x_y_z_per_TPa": [0.71, 3.61, 4.68], "longitudinal_sound_speed_km_per_s": 7.08, "transverse_sound_speed_km_per_s": 3.68, "mean_sound_speed_km_per_s": 4.12, "debye_temperature_K": 509, "minimum_lattice_thermal_conductivity_W_per_m_K": 1.4}, "structure": {"cell": {"a": 7.186, "b": 5.843, "c": 5.317}, "sites": [["Ca", "2a", 0, 0.1676, 0], ["Mg", "4b", 0.2464, 0.3306, 0.4831], ["Mo", "2a", 0, 0.8128, 0.4731], ["N", "2a", 0, 0.1317, 0.5379], ["N", "2a", 0, 0.7837, 0.1267], ["N", "4b", 0.2117, 0.6689, 0.5936]], "relaxed_in": "r²SCAN", "starting_structure": "a calculated one from the Alexandria database"}, "ground_state": {"method": "r²SCAN", "program": "dft", "energy_above_hull_meV_per_atom": 1, "magnetic_order": "none"}, "run_times": {"this_property": ["r²SCAN relaxation in a fixed cell for the elastic constants, 7 runs (16 atoms, 96 k-points): from 12 s (3 steps) to 25 s (5 steps) on 16 vCPUs (AMD EPYC), summing to 2.4 min."]}}